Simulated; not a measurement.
{"formula": "MgAl2Se4", "space_group": "I-4", "property": "effective masses", "method": {"name": "r²SCAN+rVV10 without spin–orbit coupling or phonons, as the bare bands' conductivity masses, averaged over each edge's carriers at 300 K", "program": "The DFT code and BoltzTraP2 26.3.1", "known_error": "In our tests against HSE06 with spin–orbit coupling, r²SCAN's mean masses were 8% off for the electrons of 12 semiconductors and 13% off for the holes of nine, which were mostly too light."}, "notes": ["A carrier's mass is the harmonic mean over directions.", "The distance to the next band is the least at one k-point, among the states within 0.1 eV of the edge.", "Coordinates of k are in the reciprocal axes of the conventional cell.", "The remaining notes are on the crystal's structure and ground state.", "The gap in r²SCAN+rVV10 is typically 20 to 30% too narrow, by our tests."], "caution": "Some of these results are doubtful; see the notes after them.", "values": {"electron_mass_mₑ": 0.41, "electron_masses_by_direction_mₑ": {"in the ab plane": 0.35, "along c": 0.65}, "electron_density_of_states_mass_mₑ": 0.54, "effective_density_of_conduction_states_at_300_K_per_cm3": 9.9e+18, "conduction_bottom_at": "near k = (0, 0, 0.11)", "distance_to_the_next_conduction_band_eV": 0.05, "hole_mass_mₑ": 2.1, "hole_masses_by_direction_mₑ": {"in the ab plane": 2.4, "along c": 1.8}, "hole_density_of_states_mass_mₑ": 11, "effective_density_of_valence_states_at_300_K_per_cm3": 9.6e+20, "valence_top_at": "near k = (0.2, 0, 0.33)", "distance_to_the_next_valence_band_eV": 0.0}, "structure": {"cell": {"a": 5.733, "c": 10.701}, "sites": [["Mg", "2a", 0, 0, 0], ["Al", "2b", 0, 0, 0.5], ["Al", "2c", 0, 0.5, 0.25], ["Se", "8g", 0.2341, 0.2389, 0.6343]], "relaxed_in": "r²SCAN+rVV10", "starting_structure": "a calculated one from the Alexandria database"}, "ground_state": {"method": "r²SCAN+rVV10", "program": "dft", "energy_above_hull_meV_per_atom": 0, "magnetic_order": "none"}, "notes_on_the_results": {"notes": ["HSE06 puts the conduction bottom at Γ, so the electrons' masses may differ from these.", "HSE06 puts the valence top at Γ, so the holes' masses may differ from these."]}, "run_times": {"this_property": ["r²SCAN+rVV10 single point with band energies, 2 runs (7 atoms, 4×4×4 k-mesh): 9 s (bands at 2 k-points) and 17 s (bands at 48 k-points) on 4 vCPUs (AMD EPYC).", "r²SCAN+rVV10 single point with band energies, 5 runs (7 atoms, 4×4×4 k-mesh): from 8 s to 15 s (both of those: bands at 320 k-points) on 16 vCPUs (AMD EPYC), summing to 63 s.", "BoltzTraP2, band interpolation and Boltzmann transport (7 atoms, 5 bands, 818 irreducible k-points): 26 s on 4 vCPUs (Intel Xeon).", "Together these used 20 vCPU-minutes."]}}